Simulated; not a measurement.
{"formula": "RbBi2", "space_group": "Fd-3m", "property": "phonon spectrum", "method": {"name": "harmonic phonons by finite displacements in r²SCAN+rVV10", "program": "The DFT code for the forces and phonopy 4.13 for the interpolation, with our own scripts for the force constants and sums", "known_error": "In our tests on crystals that r²SCAN makes metals without moments, the entropy at 298 K was typically 2% from the measured one and at worst 13% too low (13 crystals), the highest optical frequency at Γ, without any longitudinal shift, typically 4% and at worst 14% (14), and the zone's boundary wasn't tested."}, "notes": ["The force constants are from frozen waves at 3 distinct wavevectors, on a superlattice that is at least 13 Å across.", "The electrons are smeared by 0.15 eV, which weakens any anomaly that comes from the Fermi surface.", "The sums over the modes are given whether or not the crystal survives to each temperature, and leave out anharmonicity, thermal expansion and the electrons' part.", "The k-points can move a metal's low modes far: in our tests a denser mesh raised one by half in one metal, and made a large imaginary one real in another.", "An instability that the Fermi surface causes between the calculated wavevectors could be missed, as could a weak one to a uniform strain.", "The Debye temperature is that of a Debye spectrum with the same mean frequency, and can lie far from the usual one, which rests on the sound waves.", "The dispersion's lines are in the reciprocal axes of the conventional cell, and run from Γ up to the wave that doubles the primitive cell. A point with * is interpolated, which is least sure for the lowest branches, and can make a real mode imaginary.", "The vibrations are calculated without spin–orbit coupling, which can shift them with such heavy atoms."], "structure": {"origin_choice": 2, "cell": {"a": 9.554}, "sites": [["Rb", "8a", 0.125, 0.125, 0.125], ["Bi", "16d", 0.5, 0.5, 0.5]], "relaxed_in": "r²SCAN+rVV10", "starting_structure": "a calculated one from the Materials Project"}, "values": {"has_imaginary_modes": false, "highest_frequency_cm-1": 88, "optical_frequencies_at_gamma_cm-1": [43, 43, 43, 52, 52, 52, 53, 53, 76, 76, 76, 78, 78, 78, 81], "frequencies_at_zone_boundary_cm-1": {"L": [31, 31, 41, 45, 45, 45, 45, 50, 68, 68, 70, 74, 74, 74, 81, 82, 85, 85], "X": [37, 37, 42, 42, 50, 50, 58, 58, 63, 63, 71, 71, 74, 74, 84, 84, 88, 88]}, "dispersion_cm-1": {"(ζ, 0, 0)": {"ζ = 0": [0, 0, 0, 43, 43, 43, 52, 52, 52, 53, 53, 76, 76, 76, 78, 78, 78, 81], "ζ = 1/4*": [13, 13, 24, 44, 44, 45, 51, 54, 54, 55, 55, 73, 73, 77, 77, 81, 81, 82], "ζ = 1/2*": [24, 24, 43, 44, 44, 47, 50, 56, 61, 63, 63, 69, 69, 73, 77, 85, 85, 86], "ζ = 3/4*": [33, 33, 43, 43, 47, 51, 55, 58, 65, 65, 67, 70, 70, 75, 75, 87, 87, 87], "ζ = 1": [37, 37, 42, 42, 50, 50, 58, 58, 63, 63, 71, 71, 74, 74, 84, 84, 88, 88]}, "(ζ, ζ, 0)": {"ζ = 0": [0, 0, 0, 43, 43, 43, 52, 52, 52, 53, 53, 76, 76, 76, 78, 78, 78, 81], "ζ = 1/4*": [17, 18, 33, 43, 45, 46, 50, 52, 54, 57, 60, 71, 72, 77, 80, 81, 82, 83], "ζ = 1/2*": [31, 34, 44, 45, 48, 51, 51, 51, 60, 65, 68, 69, 75, 76, 82, 82, 84, 85], "ζ = 3/4*": [37, 43, 44, 45, 49, 51, 52, 56, 64, 65, 68, 73, 73, 78, 82, 83, 85, 88], "ζ = 1": [37, 37, 42, 42, 50, 50, 58, 58, 63, 63, 71, 71, 74, 74, 84, 84, 88, 88]}, "(ζ, ζ, ζ)": {"ζ = 0": [0, 0, 0, 43, 43, 43, 52, 52, 52, 53, 53, 76, 76, 76, 78, 78, 78, 81], "ζ = 1/8*": [11, 11, 22, 43, 45, 45, 52, 52, 54, 54, 55, 72, 76, 76, 80, 80, 80, 82], "ζ = 1/4*": [20, 20, 39, 42, 46, 46, 50, 50, 59, 59, 63, 68, 75, 75, 81, 82, 82, 83], "ζ = 3/8*": [28, 28, 42, 45, 45, 47, 47, 48, 65, 65, 67, 74, 75, 75, 78, 84, 84, 84], "ζ = 1/2": [31, 31, 41, 45, 45, 45, 45, 50, 68, 68, 70, 74, 74, 74, 81, 82, 85, 85]}}, "density_of_states": {"bin_width_cm-1": 5, "percent_of_modes": [0, 0, 0, 0, 1, 2, 3, 4, 12, 12, 10, 3, 5, 12, 9, 8, 13, 7]}, "mean_frequency_cm-1": 61, "mean_frequency_by_element_cm-1": {"Rb": 71, "Bi": 56}, "debye_temperature_of_the_mean_frequency_K": 117, "widest_gap_cm-1": 0, "zero_point_energy_meV_per_atom": 11.3, "vibrational_free_energy_meV_per_atom": {"50 K": 8, "100 K": -4, "200 K": -45, "298 K": -98, "600 K": -305, "1000 K": -641}, "vibrational_entropy_J_per_K_mol_atoms": {"50 K": 15.2, "100 K": 30.2, "200 K": 46.9, "298 K": 56.7, "600 K": 74.1, "1000 K": 86.8}, "isochoric_heat_capacity_J_per_K_mol_atoms": {"50 K": 19.2, "100 K": 23.3, "200 K": 24.5, "298 K": 24.7, "600 K": 24.9, "1000 K": 24.9}, "isochoric_specific_heat_at_298_K_J_per_g_K": 0.147, "mean_on_site_force_constant_N_per_m": {"Rb": 26, "Bi": 42}, "rms_displacement_along_one_axis_at_298_K_Å": {"Rb": 0.15, "Bi": 0.126}, "rms_displacement_along_one_axis_at_0_K_Å": {"Rb": 0.055, "Bi": 0.04}}, "measured": ["Measured: Debye temperature 127 K (single crystal, calorimetric, low-temperature specific heat)."], "ground_state": {"method": "r²SCAN+rVV10", "program": "dft", "energy_above_hull_meV_per_atom": 0, "magnetic_order": "none"}, "notes_on_the_results": {"notes": ["The zone's boundary is listed only where a wave doubles the cell. The softest mode there has 96% of its kinetic energy on Bi, and moves the atoms mostly across the wavevector. Bi moves furthest.", "The spectrum has no gap wider than 6 cm⁻¹."]}, "run_times": {"this_property": ["r²SCAN+rVV10 single point (6 atoms, 8×8×8 k-mesh): 7 s on 4 vCPUs (AMD EPYC).", "r²SCAN+rVV10 single point, 7 runs: from 25 s (6 atoms, 8×8×8 k-mesh) to 66 s (12 atoms, 256 k-points) on 16 vCPUs, summing to 5.8 min.", "phonopy, phonon spectrum and thermal properties from given force constants (6 atoms): 1 s on 4 vCPUs (AMD EPYC).", "phonopy, phonon density of states from given force constants (6 atoms): 2 s on 4 vCPUs (AMD EPYC).", "phonopy, phonon dispersion from given force constants (6 atoms): 2 s on 4 vCPUs (AMD EPYC).", "Together these used 94 vCPU-minutes."]}}